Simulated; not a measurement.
{"formula": "K6O(SO4)2", "space_group": "Fm-3m", "property": "refractive index and optical absorption", "method": {"name": "r²SCAN by independent particles, moved to HSE06's gap, without excitons, local fields, phonons or spin–orbit coupling", "program": "dft", "known_error": "In our tests on 54 crystals with direct gaps over 1.2 eV, it missed the refractive index measured below the gap by 3% on average, while Abbe numbers were about a quarter too high, and absorption near the edge was often only half the measured."}, "notes": ["The onsets share the error of HSE06's gap. In our tests on 150 semiconductors to which it gave 1 to 4 eV, HSE06 missed the measured gap by 0.3 eV on average, and was up to about 1 eV too narrow in ionic ones.", "The remaining notes are on the crystal's structure and ground state.", "The gap in r²SCAN is typically 20 to 30% too narrow, by our tests."], "values": {"refractive_index_at_long_wavelengths": 1.53, "electronic_permittivity": 2.34, "refractive_index_at_589_nm": 1.55, "abbe_number": 36, "onset_of_direct_absorption_at_1_per_μm_eV": 3.81, "onset_above_band_gap_eV": 0.05, "onset_of_direct_absorption_at_10_per_μm_eV": 4.54, "direct_absorption_at_589_nm_per_μm": 0, "efficiency_of_an_ideal_solar_cell_0.5_μm_thick_by_direct_absorption_percent": 0.2}, "structure": {"cell": {"a": 10.749}, "sites": [["K", "24e", 0.2386, 0, 0], ["S", "8c", 0.25, 0.25, 0.25], ["O", "4a", 0, 0, 0], ["O", "32f", 0.3298, 0.3298, 0.3298]], "relaxed_in": "r²SCAN", "starting_structure": "a guess, made by putting other elements into another crystal's structure, and relaxing or resizing it with learned potentials"}, "ground_state": {"method": "r²SCAN", "program": "dft", "energy_above_hull_meV_per_atom": 22, "magnetic_order": "none"}, "notes_on_the_results": {"notes": ["Every transition is moved up by 0.96 eV, which makes the least direct gap 3.78 eV, as in HSE06. The band gap in HSE06 is 3.75 eV, and without phonons nothing is absorbed between the two.", "The transition across r²SCAN's least direct gap, at Γ, is weak: its Kane energy 2|p|²/m is 0.78 eV, as a mean over polarisations. That is summed over the 3 transitions within about 0.03 eV of the lowest. No transition at that point up to 3.0 eV higher has a mean Kane energy of 1 eV.", "Up to 11 eV, the mean ε₂, smoothed by 0.1 eV, has 5 peaks, of which the lowest in energy and the most prominent are 1.1 at 4.6 eV, 1.4 at 7.4 eV, 0.63 at 9.0 eV and 2.3 at 9.9 eV."]}, "run_times": {"this_property": ["HSE06 single point with band energies (17 atoms, 3×3×3 k-mesh, bands at 3 k-points): 8 s on 16 vCPUs (AMD EPYC).", "r²SCAN single point with independent-particle optics (17 atoms, 4×4×4 k-mesh, 122 bands, k·p interpolation between the k-points): 36 s on 4 vCPUs (Intel Xeon).", "r²SCAN single point with independent-particle optics (17 atoms, 4×4×4 k-mesh, 1 k-point for the optics, 30 empty bands): 6 s on 4 vCPUs (AMD EPYC).", "Together these used 4.9 vCPU-minutes."]}}